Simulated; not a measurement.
{"formula": "Cu(HSeO3)2", "space_group": "P2_1/c", "property": "relaxed structure and formation energy", "method": {"name": "r²SCAN+rVV10", "program": "dft", "known_error": "On layered crystals in our tests, it missed measured formation enthalpies by 0.08 eV per atom and volumes by 1.9% on average. Its competing phases and elements may have used any of our builds. Put on one zero, their energies agreed within 0.13 meV per atom in nine of ten, but about one magnetic run in fifty ended in another state."}, "notes": ["A learned potential took the relaxation's first steps, and DFT finished it. No distortion of lower symmetry was looked for, except any that an order of spins or orbitals brings, so the crystal may be unstable against one.", "The hull is built from a list of measured and predicted phases of these elements, in the same method. Most of those were relaxed by a learned potential and then loosely by DFT, which in a few left the potential's cell as it was.", "In our tests the cohesive energies of 22 transition metals missed by 0.4 eV per atom on average, and a compound carries its elements' errors in proportion.", "A label such as O1 counts that element's sites, in the structure's order.", "The formation energy is relative to fcc Cu, H₂ molecules, trigonal Se and O₂ molecules.", "Our list of phases has no other structure of this formula, so none was compared.", "r²SCAN binds monovalent Cu in oxides too weakly against divalent Cu and the metal, by about 0.1 eV for each Cu atom in our test against measurement. So it makes Cu₂O unstable against CuO and Cu, though the real one is stable.", "Its gap is called direct or indirect in the zone of the magnetic cell, which is twice as large as the crystal's primitive cell and folds its bands.", "Without a U, the gap in r²SCAN+rVV10 of a compound with moments on an open d shell can be several times too narrow.", "r²SCAN+rVV10 can choose the wrong magnetic order, or give one to a crystal that really has none."], "values": {"formation_energy_eV_per_atom": -0.892, "energy_above_hull_meV_per_atom": 0, "cohesive_energy_eV_per_atom": 3.74, "band_gap_eV": 1.86, "gap_is_direct": false, "least_direct_gap_eV": 1.91, "density_g_per_cm3": 3.97, "volume_Å3_per_atom": 12.15, "magnetic_order": "antiferromagnetic", "kind_of_order_is_decided_in_this_method": true, "net_moment_μB_per_formula_unit": 0.0, "dimensions_of_bonding": 3, "is_polar": false, "nearest_neighbours_Å": {"H–O": 1.0, "Se–O": 1.68, "Cu–O": 1.95}, "neighbours": {"Cu": "6 O (4 at 1.95 and 2 at 2.46 Å) [CuO₆ octahedron, uneven bonds]", "H": "1 O at 1.00 Å, facing 1 O at 1.65 Å (O–H···O 177°)", "Se": "3 O (1 at 1.68, 1 at 1.70 and 1 at 1.79 Å) [SeO₃ trigonal pyramid]", "O1": "1 H at 1.65 Å (bonded to another atom), 1 Se at 1.70 Å and 1 Cu at 1.95 Å (Se–O–Cu 115°)", "O2": "1 H at 1.00 Å, 1 Se at 1.79 Å and 1 Cu at 2.46 Å (Se–O–Cu 121°)", "O3": "1 Se at 1.68 Å and 1 Cu at 1.95 Å (Se–O–Cu 117°)"}, "lowest_mixture_of_other_formulas": [{"formula": "Cu(HSeO3)2·2H2O", "space_group": "P2_1/c", "share_of_atoms": 0.515, "formation_energy_eV_per_atom": -0.954, "structure_is_from": "the Materials Project"}, {"formula": "CuSe2O5", "space_group": "C2/c", "share_of_atoms": 0.485, "formation_energy_eV_per_atom": -0.814, "structure_is_from": "the Materials Project"}], "energy_above_that_mixture_meV_per_atom": -6}, "structure": {"cell": {"a": 5.752, "b": 7.302, "c": 8.327, "beta": 130.18}, "sites": [["Cu", "2a", 0, 0, 0], ["H", "4e", 0.0739, 0.0981, 0.6669], ["Se", "4e", 0.3654, 0.6672, 0.2868], ["O", "4e", 0.0806, 0.737, 0.0354], ["O", "4e", 0.1702, 0.0188, 0.7943], ["O", "4e", 0.4186, 0.0508, 0.2487]], "relaxed_in": "r²SCAN+rVV10", "before_relaxation": {"source": "a calculated one from the Materials Project", "space_group": "P2_1/c", "cell": {"a": 5.844, "b": 7.423, "c": 8.506, "beta": 130.14}, "sites": [["Cu", "2a", 0, 0, 0], ["H", "4e", 0.0639, 0.0981, 0.6623], ["Se", "4e", 0.3615, 0.6649, 0.2841], ["O", "4e", 0.0846, 0.737, 0.0339], ["O", "4e", 0.1575, 0.0173, 0.7869], ["O", "4e", 0.4172, 0.0466, 0.2448]]}}, "notes_on_the_results": {"notes": ["Through its 6 O, Cu shares corners with 6 Se. Through its 3 O, Se shares corners with 3 Cu.", "The relaxed crystal is itself among the listed phases, one from the Materials Project, and the Materials Project or the COD lists a sample in its space group."]}, "run_times": {"relaxation_and_ground_state": ["The learned potential PET-MAD, first guess at the structure, which DFT may not use (22 atoms): 21 s on 4 vCPUs (AMD EPYC).", "r²SCAN+rVV10 single point, 12 runs (spin-polarised): from 7 s (22 atoms, 36 k-points, light settings) to 15 s (44 atoms, 18 k-points, light settings) on 16 vCPUs (AMD EPYC), summing to 2.2 min.", "r²SCAN+rVV10 single point (22 atoms, 36 k-points, light settings): 13 s on 4 vCPUs (AMD EPYC).", "r²SCAN+rVV10 relaxation, 4 runs (spin-polarised): from 16 s (22 atoms, 160 k-points, 2 steps) to 36 s (44 atoms, 80 k-points, 3 steps) on 16 vCPUs (AMD EPYC), summing to 96 s.", "r²SCAN+rVV10 single point with band energies, 3 runs (44 atoms, 80 k-points, spin-polarised): from 29 s (bands at 10 k-points) to 72 s (bands at 69 k-points) on 16 vCPUs (AMD EPYC), summing to 2.6 min.", "Together these used 1.8 vCPU-hours."]}}